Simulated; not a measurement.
{"material": "amorphous SiO₂/largely crystalline HfO₂ with an oxide layer of 75% Al and 25% Hg", "family": "dipole layers between amorphous silica and largely crystalline hafnia", "design": {"dopant": "Al", "codopant": "Hg", "share": 25}, "added_cations_1e14_per_cm2": {"Al": 5.44, "Hg": 1.81}, "method": "Learned potentials made this structure. NEP89 quenched the two films, and PET-MAD relaxed them, and then, with every mass set to 25 u, melted the middle of the stack at 5000 K, held it at 3200 K for 4.5 ps, cooled it to 1400 K in 9 ps and then to 100 K, and relaxed it. r²SCAN at 500 eV (PAW, Γ point, dipole correction) then relaxed it for up to 12 steps, towards 0.12 eV/Å. Atoms tagged 0 stayed where the potentials put them, and those tagged 2 moved as one body. The undoped stacks' and crystalline oxides' values were calculated beforehand in the DFT code, with the same PAW files. A threshold shift is the vacuum step of a blank, which is the same stack with a layer of HfO₂, less this stack's.", "check_against_measurements": "This method missed its check: for six elements, differences between mean shifts were 0.32 V off, where 0.25 was allowed and predicting no change gives 0.44. That supports a large change's direction, and not its size. The other quantities are unchecked. Measured with Al alone, in other stacks: +40 mV for each 10¹⁴/cm² (Suarez-Segovia et al., IEEE Electron Device Letters), and +0.12 V for 0.56 nm of its oxide (Zheng et al., IEEE Transactions on Electron Devices, 2022). No measured shift was compared for Hg.", "limits": "There is no silicon channel, gate metal or fixed charge, and the layer was put at the interface by hand. The potentials have no explicit long-range electrostatics. PET-MAD's energies favour large dipoles more than r²SCAN's do, so it probably exaggerates differences between layers. The slab's free faces can set its gap. The melt's height is fixed by an assumed volume for each oxide, which the added thickness mostly repeats.", "note": "This is one small glass. Its step scatters from glass to glass by 0.6 to 1.2 V, depending on the layer, so only the mean of many is a prediction. A state's shares are as the DFT code divides it among the atoms, and another division would give other shares.", "zero_of_the_shifts": "The blank only adds HfO₂ to HfO₂, which should shift nothing, yet its vacuum step lies 0.26 ± 0.05 V from that of the stack with no layer, for an unknown cause. So the zero of these shifts is unsure by about that much, and those from the blank were mostly more negative than the measured ones.", "threshold_shift_of_all_cells_V": {"mean": -0.363, "standard_error": 0.088, "cells": 101, "mean_from_the_stack_with_no_layer": -0.082}, "r2SCAN": {"vacuum_step_hafnia_less_silica_eV": -0.969, "slab_gap_eV": 3.312, "highest_filled_state_shares": {"O": 0.94, "Si": 0.0, "Hf": 0.01, "Al": 0.04, "Hg": 0.01}, "lowest_empty_state_shares": {"O": 0.87, "Si": 0.0, "Hf": 0.12, "Al": 0.01, "Hg": 0.0}, "threshold_shift_V": -0.551, "largest_force_left_eV_per_angstrom": 1.67, "dopants": {"Al": {"effective_coordination_number": 4.08, "oxygen_bond_angstrom": 1.787, "share_of_its_oxygens_on_Si": 0.1, "share_of_its_oxygens_on_Hf": 0.86}, "Hg": {"effective_coordination_number": 1.51, "oxygen_bond_angstrom": 2.218, "share_of_its_oxygens_on_Si": 0.75, "share_of_its_oxygens_on_Hf": 0.5}}, "Si_O_Si_bridges": 46, "oxygens_on_one_Si": 4, "O_O_bonds": 1}, "structure_from_the_learned_potentials": {"cell_angstrom": [10.5, 10.5, 29.0], "elements": "O Si O Si O O O Si O O Si Si O O Si Si O Si O Si O O O O O O Si O O Si Si O Si O O O O O O O O O Si O Si Si Si Si O O O O O O O O Si Si O O O O Si Si O O Si O O O O Si O O Hf O Hf O O O O O O O Hf Hf O Hf O O O O O O O O O O O Hf O Hf O O O Hf Hf O Hf O Hf O O O O Hf O O O O O Hf Hf Hf O Hf O Hf O O O O O Hf Hf O Hf Hf Hf O Hf O Hf O O O O Al Hg Al O Hg O O Al O O Al O Al O Al O", "tags": "1001101011100111000101100011100111001000000110010111100010001011001111101211211111111112221221112222222121112221222121212221111122212112222111221111111111111111111", "positions_angstrom": [[5.985, 1.277, 12.332], [8.084, 5.656, 6.743], [2.458, 1.23, 7.939], [0.303, 1.699, 12.062], [4.063, 6.035, 10.036], [4.621, 7.228, 5.648], [2.406, 3.073, 9.992], [8.967, 0.831, 7.327], [4.13, 7.096, 12.359], [5.879, 7.969, 10.547], [2.73, 3.385, 11.542], [7.81, 8.662, 6.945], [7.625, 8.585, 8.578], [8.388, 6.725, 10.86], [3.139, 6.317, 11.339], [6.599, 9.169, 9.703], [8.011, 5.58, 8.372], [2.859, 3.557, 5.91], [8.404, 7.239, 6.416], [8.408, 6.524, 12.476], [5.014, 1.647, 7.386], [9.238, 0.665, 15.694], [9.42, 2.483, 11.728], [6.356, 9.006, 6.313], [0.539, 3.223, 8.108], [4.599, 8.04, 8.111], [5.752, 2.543, 11.379], [9.219, 4.435, 10.295], [6.759, 6.796, 12.871], [5.016, 5.669, 6.062], [3.93, 6.607, 8.538], [7.261, 10.095, 10.855], [1.233, 7.41, 9.358], [2.548, 4.948, 11.925], [9.648, 1.973, 6.379], [4.716, 5.544, 7.64], [0.746, 0.791, 10.785], [10.43, 6.488, 9.096], [6.643, 5.344, 5.978], [5.637, 10.237, 8.901], [2.336, 6.854, 8.296], [2.965, 3.714, 7.522], [6.07, 1.26, 8.533], [6.952, 3.615, 11.548], [5.583, 7.77, 12.143], [10.417, 3.417, 6.589], [4.815, 8.59, 6.582], [8.801, 1.028, 14.191], [9.85, 0.458, 8.622], [9.705, 9.242, 10.96], [7.978, 10.328, 13.426], [1.631, 2.575, 12.408], [1.861, 7.206, 10.87], [3.967, 4.629, 5.315], [7.546, 1.38, 7.886], [0.984, 8.976, 9.187], [6.765, 10.376, 12.383], [3.644, 0.997, 6.797], [3.87, 9.921, 6.367], [9.304, 4.615, 6.358], [4.292, 3.079, 11.79], [1.226, 3.705, 5.606], [9.016, 5.876, 9.613], [8.55, 3.803, 11.624], [8.76, 9.914, 6.54], [3.258, 1.998, 5.55], [10.496, 10.106, 9.886], [5.69, 9.228, 12.8], [5.813, 2.196, 9.802], [8.72, 4.907, 12.852], [10.268, 0.987, 13.411], [2.073, 2.758, 8.474], [6.009, 4.603, 14.793], [3.269, 9.13, 21.863], [6.595, 2.965, 15.683], [8.638, 5.294, 19.944], [1.516, 8.016, 22.148], [1.369, 7.792, 20.097], [5.492, 0.015, 19.702], [10.207, 3.209, 15.155], [8.012, 0.088, 19.218], [4.354, 5.265, 19.491], [4.881, 2.597, 20.064], [7.93, 6.582, 15.428], [3.384, 0.166, 19.649], [3.125, 7.045, 19.348], [7.378, 1.671, 17.394], [10.267, 0.103, 23.251], [8.516, 4.2, 23.677], [5.015, 4.2, 23.685], [5.149, 7.458, 15.167], [8.518, 1.394, 23.626], [1.519, 9.454, 23.675], [5.2, 7.678, 20.061], [8.17, 4.194, 16.435], [1.521, 5.63, 18.85], [10.266, 9.13, 21.862], [8.515, 9.452, 23.677], [5.016, 6.643, 23.628], [3.268, 5.35, 23.253], [10.264, 1.353, 21.667], [3.269, 0.099, 23.254], [1.514, 6.644, 23.62], [8.628, 2.524, 19.965], [1.513, 1.396, 23.624], [8.717, 4.054, 18.352], [10.134, 6.695, 19.564], [10.38, 3.011, 17.91], [6.767, 0.101, 23.254], [3.269, 3.88, 21.862], [8.515, 2.765, 22.151], [6.83, 6.819, 18.188], [6.763, 3.881, 21.864], [3.268, 1.353, 21.671], [5.017, 9.451, 23.681], [9.624, 5.029, 15.204], [6.761, 6.604, 21.672], [3.339, 1.526, 18.216], [6.764, 9.132, 21.861], [1.566, 2.869, 20.048], [10.266, 6.602, 21.667], [8.515, 8.016, 22.151], [6.765, 5.349, 23.255], [4.297, 8.476, 16.612], [2.903, 3.951, 17.251], [0.075, 1.512, 19.506], [4.854, 2.136, 15.859], [6.81, 8.95, 19.108], [1.519, 4.202, 23.677], [3.268, 6.604, 21.67], [5.02, 1.394, 23.63], [6.702, 3.896, 18.779], [8.518, 6.641, 23.621], [3.246, 3.528, 19.103], [6.367, 5.701, 19.714], [10.268, 3.878, 21.862], [5.017, 8.013, 22.152], [1.518, 2.764, 22.15], [10.268, 5.35, 23.25], [5.848, 9.211, 17.424], [6.708, 1.71, 19.37], [10.277, 0.592, 17.788], [5.016, 2.763, 22.154], [6.765, 1.355, 21.67], [9.456, 6.168, 17.691], [3.363, 8.964, 18.629], [0.842, 5.658, 15.817], [6.323, 6.281, 14.782], [1.796, 9.916, 14.642], [2.016, 5.452, 17.08], [7.756, 2.252, 14.213], [0.34, 8.871, 12.805], [8.574, 7.954, 20.047], [9.487, 7.2, 13.383], [0.114, 1.926, 16.387], [8.368, 8.895, 17.379], [3.573, 10.162, 15.904], [8.152, 7.216, 17.033], [3.176, 6.828, 17.282], [8.592, 0.162, 17.4], [1.448, 0.17, 19.973], [3.376, 1.419, 16.409], [1.715, 1.457, 15.859]]}, "structure_after_r2SCAN": {"cell_angstrom": [10.5, 10.5, 29.0], "elements": "O Si O Si O O O Si O O Si Si O O Si Si O Si O Si O O O O O O Si O O Si Si O Si O O O O O O O O O Si O Si Si Si Si O O O O O O O O Si Si O O O O Si Si O O Si O O O O Si O O Hf O Hf O O O O O O O Hf Hf O Hf O O O O O O O O O O O Hf O Hf O O O Hf Hf O Hf O Hf O O O O Hf O O O O O Hf Hf Hf O Hf O Hf O O O O O Hf Hf O Hf Hf Hf O Hf O Hf O O O O Al Hg Al O Hg O O Al O O Al O Al O Al O", "tags": "1001101011100111000101100011100111001000000110010111100010001011001111101211211111111112221221112222222121112221222121212221111122212112222111221111111111111111111", "positions_angstrom": [[5.979, 1.255, 12.327], [8.084, 5.656, 6.743], [2.458, 1.23, 7.939], [0.256, 1.749, 11.977], [4.098, 6.055, 10.034], [4.621, 7.228, 5.648], [2.419, 3.142, 9.972], [8.967, 0.831, 7.327], [4.249, 7.081, 12.373], [5.972, 7.95, 10.564], [2.709, 3.439, 11.525], [7.81, 8.662, 6.945], [7.625, 8.585, 8.578], [8.479, 6.7, 10.89], [3.21, 6.352, 11.348], [6.615, 9.182, 9.702], [8.011, 5.58, 8.372], [2.859, 3.557, 5.91], [8.404, 7.239, 6.416], [8.502, 6.378, 12.477], [5.014, 1.647, 7.386], [9.438, 0.937, 15.662], [9.29, 2.363, 11.615], [6.356, 9.006, 6.313], [0.539, 3.223, 8.108], [4.599, 8.04, 8.111], [5.706, 2.503, 11.361], [9.158, 4.355, 10.22], [6.921, 6.854, 12.986], [5.016, 5.669, 6.062], [3.93, 6.607, 8.538], [7.303, 10.118, 10.843], [1.243, 7.404, 9.359], [2.631, 4.995, 11.973], [9.648, 1.973, 6.379], [4.716, 5.544, 7.64], [0.758, 0.804, 10.753], [10.43, 6.488, 9.096], [6.643, 5.344, 5.978], [5.637, 10.237, 8.901], [2.336, 6.854, 8.296], [2.965, 3.714, 7.522], [6.07, 1.26, 8.533], [6.864, 3.607, 11.57], [5.707, 7.763, 12.159], [10.417, 3.417, 6.589], [4.815, 8.59, 6.582], [8.886, 1.114, 14.16], [9.85, 0.458, 8.622], [9.71, 9.258, 10.962], [8.037, 10.398, 13.445], [1.512, 2.713, 12.321], [1.906, 7.219, 10.87], [3.967, 4.629, 5.315], [7.546, 1.38, 7.886], [0.984, 8.976, 9.187], [6.826, 10.394, 12.379], [3.644, 0.997, 6.797], [3.87, 9.921, 6.367], [9.304, 4.615, 6.358], [4.234, 2.994, 11.79], [1.226, 3.705, 5.606], [9.032, 5.839, 9.604], [8.473, 3.736, 11.552], [8.76, 9.914, 6.54], [3.258, 1.998, 5.55], [10.507, 10.114, 9.864], [5.775, 9.228, 12.8], [5.814, 2.207, 9.784], [8.7, 4.795, 12.769], [10.343, 1.076, 13.379], [2.073, 2.758, 8.474], [6.34, 4.935, 15.253], [3.608, 9.552, 21.77], [6.844, 3.079, 15.71], [8.997, 5.684, 19.804], [1.855, 8.438, 22.056], [1.688, 8.183, 19.998], [5.813, 0.427, 19.662], [10.137, 3.73, 15.401], [8.33, 0.475, 19.164], [4.703, 5.661, 19.427], [5.245, 3.031, 19.938], [8.199, 6.951, 15.476], [3.711, 0.596, 19.592], [3.479, 7.468, 19.301], [7.697, 2.049, 17.351], [10.606, 0.525, 23.158], [8.855, 4.623, 23.584], [5.354, 4.622, 23.592], [5.386, 7.835, 15.155], [8.857, 1.817, 23.533], [1.858, 9.877, 23.582], [5.548, 8.062, 19.972], [8.882, 4.276, 16.067], [1.899, 6.036, 18.71], [10.605, 9.553, 21.769], [8.854, 9.875, 23.584], [5.355, 7.065, 23.535], [3.607, 5.772, 23.16], [10.603, 1.775, 21.574], [3.608, 0.522, 23.161], [1.853, 7.067, 23.527], [8.926, 2.95, 19.871], [1.852, 1.818, 23.531], [9.066, 4.39, 18.308], [10.493, 7.113, 19.476], [10.708, 3.346, 17.903], [7.106, 0.523, 23.161], [3.608, 4.303, 21.77], [8.854, 3.187, 22.058], [7.107, 7.224, 18.141], [7.102, 4.304, 21.771], [3.607, 1.776, 21.578], [5.356, 9.874, 23.588], [10.025, 5.919, 15.236], [7.1, 7.026, 21.579], [3.618, 1.902, 18.086], [7.103, 9.554, 21.768], [1.914, 3.242, 19.959], [10.605, 7.025, 21.574], [8.854, 8.438, 22.058], [7.104, 5.772, 23.162], [4.62, 8.944, 16.604], [3.342, 4.374, 17.148], [0.424, 1.852, 19.456], [5.087, 2.325, 15.715], [7.067, 9.337, 19.064], [1.858, 4.625, 23.584], [3.607, 7.026, 21.577], [5.359, 1.816, 23.537], [7.054, 4.347, 18.453], [8.857, 7.064, 23.528], [3.579, 3.937, 19.002], [6.669, 6.073, 19.651], [10.607, 4.301, 21.769], [5.356, 8.436, 22.059], [1.857, 3.187, 22.057], [10.607, 5.773, 23.157], [6.216, 9.699, 17.322], [7.011, 2.069, 19.343], [10.576, 0.919, 17.723], [5.355, 3.186, 22.061], [7.104, 1.778, 21.577], [9.774, 6.434, 17.45], [3.732, 9.38, 18.592], [1.385, 6.179, 15.68], [6.545, 6.611, 14.916], [2.253, 9.662, 14.416], [2.513, 5.885, 16.992], [7.84, 2.343, 14.169], [0.52, 9.013, 12.637], [8.928, 8.337, 19.92], [9.761, 6.901, 13.342], [0.31, 2.204, 16.439], [8.741, 9.23, 17.35], [3.589, 10.501, 15.861], [8.429, 7.6, 17.065], [3.635, 7.243, 17.245], [8.883, 0.473, 17.372], [1.781, 0.53, 19.901], [3.5, 1.842, 16.274], [1.874, 2.13, 15.704]]}, "run_times": ["melt and quench of 2 cells with the learned potential PET-MAD, 64 runs (163 atoms): 2,232 to 5,127 s each on 4 vCPUs (AMD EPYC, Intel Xeon).", "r²SCAN relaxation, 123 runs (163 atoms): 96 to 1,731 s each on 16 vCPUs (AMD EPYC, Intel Xeon).", "HSE06 single point, 3 runs (163 atoms): 412 to 767 s each on 16 vCPUs (AMD EPYC, Intel Xeon)."]}